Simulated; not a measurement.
{"formula": "Y2Mg2Ge3", "space_group": "C2/m", "property": "optical response and colour of a metal", "method": {"name": "r²SCAN", "program": "dft", "known_error": "In our tests on 21 metals, its reflectance near 633 nm missed the measured one by 4 percentage points in the median, but by 19 to 28 in copper, TiN and AuAl₂, and in an earlier test by 38 in VN."}, "notes": ["The spectrum is that of independent particles, without local fields or spin–orbit coupling. The free electrons' damping isn't calculated, but taken as 0.1 eV. The transitions between bands are smeared by 0.1 eV, and their lifetimes, which would smooth peaks and dips, are left out.", "A reflectance is a flat surface's at normal incidence, and the colour is that of its mirror reflection in daylight. They and ε are means over polarisations. The film is free-standing and has that mean ε, and the sunlight is AM1.5G. The sphere is far smaller than the wavelength, and a value for a range is a mean over photon energy.", "The lowest plasmon is taken as the first energy at which ε₁ rises through zero with an ε₂ under 2, or under 5 if that zero is sharp. The strongest peak of energy loss can lie far higher. Over 8 eV ε₁ often grazes zero, so the plasmon can be many eV wide, and another zero could have counted. Its energy hasn't been tested against measurement."], "structure": {"cell": {"a": 15.373, "b": 4.303, "c": 12.019, "beta": 125.95}, "sites": [["Y", "4i", 0.1099, 0, 0.4529], ["Y", "4i", 0.2307, 0, 0.8298], ["Mg", "4i", 0.0891, 0, 0.1595], ["Mg", "4i", 0.45, 0, 0.174], ["Ge", "4i", 0.136, 0, 0.9815], ["Ge", "4i", 0.3344, 0, 0.6758], ["Ge", "4i", 0.4196, 0, 0.3797]], "relaxed_in": "r²SCAN", "starting_structure": "a calculated one from the Alexandria database"}, "values": {"unscreened_plasma_energy_of_free_electrons_eV": 2.85, "least_unscreened_plasma_energy_over_polarisations_eV": 2.24, "polarisation_of_plasmon_and_onset": "in the direction in which the crystal conducts best", "lowest_plasmon_eV": 14.44, "interband_onset_eV": null, "reflectance_percent": {"450 nm": 43, "550 nm": 44, "633 nm": 48, "650 nm": 48}, "permittivity_at_633_nm": {"ε1": 5.5, "ε2": 18}, "interband_ε2": {"0.5 eV": 29, "0.75 eV": 18, "1 eV": 16, "1.25 eV": 17, "1.5 eV": 15, "2 eV": 17, "3 eV": 12, "5 eV": 9.1}, "colour_CIELAB": {"L*": 73, "a*": 3, "b*": 3, "C*": 4}, "sunlight_absorbed_by_an_opaque_piece_percent": 53, "daylight_through_a_10_nm_film_percent": 30, "width_of_hyperbolic_range_eV": 0.0, "absorption_of_a_small_sphere_in_water_um2_per_um3": {"400 to 700 nm": 15, "700 to 1350 nm": 6.2}, "mean_interband_ε2_from_800_to_2500_nm": 18}, "ground_state": {"method": "r²SCAN", "program": "dft", "energy_above_hull_meV_per_atom": 63, "magnetic_order": "none"}, "notes_on_the_results": {"notes": ["The free electrons' plasma energy is 2.85 eV (3.2 at 4° from a, 3.0 along b and 2.2 nearly perpendicular to the ab plane). The plasmon is given for light polarised in the direction in which the crystal conducts best. That polarisation's ε₁ first rises through zero at 0.83 eV, but with an ε₂ of 19 that is too damped to count as a plasmon. The lowest zero that is sharp, or has little loss, is the plasmon at 14.44 eV.", "For light polarised in the direction in which the crystal conducts best, the ε₂ of the transitions between bands is already over 1 at 0.3 eV, the lowest energy that is looked at, so no onset is given. A clear window, in which it stays under 1 just above the plasmon, is looked for only where the plasmon lies under 5 eV.", "At 633 nm, by axis, ε is −0.52 + 16i nearly perpendicular to the bc plane, 6.4 + 16i along b and 11 + 21i at 8° from c. Depending on the polarisation, the reflectance runs from 45 to 51%, a contrast of 6 points.", "The absorption of a small sphere of it in water has no strong, clear peak between 0.5 and 5 eV, but rises to 58 μm² per μm³ by 5 eV. The sphere's plasmon needs ε₁ near −3.5 and a small ε₂.", "From 3.80 eV to 4.39 eV, ε₁ is negative for one polarisation and positive for another, and that is the widest of several such stretches. But to count as hyperbolic it has to be larger in size than ε₂ in both, and no such range is 0.05 eV wide. Within that stretch it comes nearest at 3.93 eV, where ε is −2.1 + 14i perpendicular to the ab plane and 1.6 + 11i along b."]}, "run_times": {"this_property": ["r²SCAN single point with independent-particle optics (14 atoms, 200 k-points, 100-point k-mesh for the optics, 196 bands, k·p interpolation between the k-points): 76 s on 16 vCPUs (Intel Xeon)."]}}